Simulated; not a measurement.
{"formula": "Y6Pt2In", "space_group": "Immm", "property": "plasma frequency and Fermi velocity", "method": {"name": "r²SCAN", "program": "The DFT code and BoltzTraP2 26.3.1", "known_error": "In our tests on 28 metals, its plasma frequencies missed the measured ones by 13% in the median and were mostly too high, most of all in the magnets Fe and FeSn, at 1.7 and 2.6 times the measured."}, "notes": ["BoltzTraP2 interpolated the bands from 512 irreducible k-points. The sums over the Fermi surface are at 300 K, without spin–orbit coupling. The plasma frequency is Drude's, unscreened. All electrons are taken to have one mean free path λ, which isn't calculated. Correlations that make electrons heavier are left out."], "structure": {"cell": {"a": 9.469, "b": 9.792, "c": 10.465}, "sites": [["Y", "8l", 0, 0.2988, 0.2341], ["Y", "8m", 0.1963, 0, 0.1688], ["Y", "8n", 0.2933, 0.3187, 0], ["Pt", "4g", 0, 0.1603, 0], ["Pt", "4i", 0, 0, 0.364], ["In", "2b", 0, 0.5, 0.5], ["In", "2d", 0.5, 0, 0.5]], "relaxed_in": "r²SCAN", "starting_structure": "a calculated one from the Alexandria database"}, "values": {"plasma_frequency_eV": 1.65, "rms_fermi_velocity_1e5_m_per_s": 1.96, "resistivity_times_mean_free_path_1e-16_ohm_m2": 39.9, "lowest_plasma_frequency_eV": 1.63, "highest_plasma_frequency_eV": 1.68, "resistivity_times_mean_free_path_along_best_axis_1e-16_ohm_m2": 38.5, "resistivity_times_mean_free_path_along_worst_axis_1e-16_ohm_m2": 42.9}, "ground_state": {"method": "r²SCAN", "program": "dft", "energy_above_hull_meV_per_atom": 22, "magnetic_order": "none"}, "notes_on_the_results": {"notes": ["The plasma frequency is 1.68 eV along a, 1.63 along b and 1.63 along c, with a root mean square of 1.65. On their own k-mesh, these sums have 0.73 states per eV and atom at the Fermi level.", "The resistivity times λ is 38.5 × 10⁻¹⁶ Ω m² along a, 38.7 along c and 42.9 along b, with a harmonic mean of 39.9."]}, "run_times": {"this_property": ["r²SCAN single point with band energies, 7 runs (18 atoms, 96 k-points): from 21 s (bands at 38 k-points) to 1.7 min (bands at 320 k-points) on 16 vCPUs (Intel Xeon), summing to 7.7 min.", "BoltzTraP2, band interpolation and Boltzmann transport, 4 runs (18 atoms, 10 bands): from 2 s (38 irreducible k-points) to 4 s (512 irreducible k-points) on 4 vCPUs (Intel Xeon), summing to 11 s.", "Together these used 2.1 vCPU-hours."]}}